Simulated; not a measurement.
{"formula": "Rb3AuHCl", "space_group": "P2_1/m", "property": "orbital make-up of the electronic states", "method": {"name": "r²SCAN+rVV10, with Löwdin's projections of the states", "program": "our DFT code", "known_error": "In our tests on 61 crystals, our DFT code and VASP agreed within 0.05 eV on a centre and 1 point on a share nine times in ten, but another choice of orbitals often changes a share by 10 to 60% of itself, and typically moves a centre by 0.1 eV, or by 0.3 for an early metal's d and 0.7 for a metal's p."}, "notes": ["Our DFT code projects the states on free atoms' orbitals, made orthogonal by Löwdin's method, and our own script averages over energy, so counts and shares are approximate.", "A shell's centre is the mean energy of the middle 80% of its filled states, over all its element's atoms, and its marks are the means around their 10% and 90% points. Its count includes its share of the bonds, so a formally empty shell has one too.", "Energies are from the valence-band top, and states are counted down to −12 eV, or −17 for Rb 4p and Cl 3p. A shell may have gaps between its marks, so its centre is a mean and needn't be a level. Weight in a distant band can pull a mark far out, and the centre too.", "The shares of the highest filled and the lowest empty state are means over any states that are degenerate with them. Those within 0.3 eV can differ, since a flatter band nearby can outweigh that state.", "These states are calculated without spin–orbit coupling, which would split Au 5d and Rb 4p.", "The remaining notes are on the crystal's structure and ground state.", "In our tests on compounds of Rh, Ir, Pd, Pt or Au with oxygen or a halogen, the gap in r²SCAN+rVV10 was typically 30 to 50% narrower than HSE06's, which may itself be too wide."], "caution": "Some of these results are doubtful; see the notes after them.", "structure": {"cell": {"a": 7.912, "b": 4.504, "c": 11.734, "beta": 102.14}, "sites": [["Rb", "2e", 0.0433, 0.25, 0.1706], ["Rb", "2e", 0.2193, 0.25, 0.5185], ["Rb", "2e", 0.5632, 0.25, 0.174], ["Au", "2e", 0.6491, 0.25, 0.6784], ["H", "2e", 0.8724, 0.25, 0.3596], ["Cl", "2e", 0.2372, 0.25, 0.9508]], "relaxed_in": "r²SCAN+rVV10", "starting_structure": "a calculated one from the Alexandria database"}, "values": {"filled_shells": {"Rb 4p": {"electrons_per_atom": 6.0, "centre_eV": -10.49, "lower_mark_eV": -10.7, "upper_mark_eV": -10.2}, "Au 5d": {"electrons_per_atom": 10.0, "centre_eV": -1.91, "lower_mark_eV": -2.0, "upper_mark_eV": -1.8}, "H 1s": {"electrons_per_atom": 1.6, "centre_eV": -0.14, "lower_mark_eV": -0.5, "upper_mark_eV": 0.0}, "Cl 3p": {"electrons_per_atom": 5.8, "centre_eV": -2.68, "lower_mark_eV": -2.9, "upper_mark_eV": -2.5}}, "shares_within_0.3_eV_of_the_valence_band_top_percent": {"H 1s": 80, "Cl 3p": 1, "the rest": 19}, "shares_within_0.3_eV_of_the_conduction_band_bottom_percent": {"H 1s": 2, "Cl 3p": 1, "the rest": 97}, "shares_of_the_highest_filled_state_percent": {"H 1s": 85, "Cl 3p": 1, "the rest": 14}, "shares_of_the_lowest_empty_state_percent": {"H 1s": 2, "the rest": 98}}, "ground_state": {"method": "r²SCAN+rVV10", "program": "our DFT code", "energy_above_hull_meV_per_atom": 59, "magnetic_order": "none"}, "notes_on_the_results": {"notes": ["The highest energy at which Rb 4p holds most of the states is −10.16 eV, and the next band begins 7.20 eV above that.", "The rest of the states lies in shells that aren't named, such as most elements' outer s, or in no orbital, as between the atoms. At the conduction-band bottom it is so large that the named shells are a poor description. Most metals' empty p shells aren't projected on, so their neighbours' counts and shares take in part of that weight."]}, "run_times": {"this_property": ["Our DFT code, r²SCAN+rVV10 single point with density of states (12 atoms, 72 k-points, 420-point k-mesh for the density of states): 47 s on 16 vCPUs (Intel Xeon)."]}}